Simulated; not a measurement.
{"formula": "Na2PrSmSe4", "space_group": "P2/m", "property": "refractive index and optical absorption", "method": {"name": "r²SCAN+rVV10 by independent particles, moved to HSE06's gap, without excitons, local fields, phonons or spin–orbit coupling", "program": "our DFT code", "known_error": "We have no test with 4f electrons held in the core, and in our tests on 54 other crystals with direct gaps over 1.2 eV, it missed the refractive index measured below the gap by 3% on average."}, "notes": ["The 4f electrons of Pr and Sm are held in the core, so every transition from or to them is missing, and the real crystal can absorb light below these onsets.", "The onsets share the error of HSE06's gap. In our tests on six semiconductors with 4f electrons in the core, HSE06's gap was narrower than the measured one, mostly an edge of absorption, by 0.35 eV on average and by up to 0.6.", "The remaining notes are on the crystal's structure and ground state.", "Pr and Sm are calculated as trivalent, with their 4f electrons held in the core, so those moments and levels are left out. Their PAW files are pslibrary's, regenerated with an added f projector that was set by agreement with VASP.", "Sm's empty 4f level may really lie below the conduction band, and narrow the gap.", "The gap in r²SCAN+rVV10 is usually too narrow, unless a real 4f level lies inside it."], "structure": {"cell": {"a": 7.339, "b": 4.236, "c": 7.301, "beta": 109.57}, "sites": [["Na", "1a", 0, 0, 0], ["Na", "1e", 0.5, 0.5, 0], ["Pr", "1f", 0, 0.5, 0.5], ["Sm", "1g", 0.5, 0, 0.5], ["Se", "2m", 0.2518, 0, 0.7411], ["Se", "2n", 0.2584, 0.5, 0.2615]], "relaxed_in": "r²SCAN+rVV10", "starting_structure": "a calculated one from the Alexandria database"}, "values": {"refractive_index_at_long_wavelengths": 2.4, "electronic_permittivity": 5.76, "refractive_index_at_589_nm": 2.59, "refractive_index_at_589_nm_by_polarisation": {"perpendicular to the ab plane": 2.46, "along b": 2.65, "along a": 2.65}, "birefringence_at_long_wavelengths": 0.139, "birefringence_at_589_nm": 0.19, "abbe_number": null, "onset_of_direct_absorption_at_1_per_μm_eV": 3.24, "onset_above_band_gap_eV": 0.73, "onset_of_direct_absorption_at_10_per_μm_eV": 3.31, "direct_absorption_at_589_nm_per_μm": 0, "efficiency_of_an_ideal_solar_cell_0.5_μm_thick_by_direct_absorption_percent": 2.3}, "ground_state": {"method": "r²SCAN+rVV10", "program": "our DFT code", "energy_above_hull_meV_per_atom": 2, "magnetic_order_without_4f_moments": "none"}, "notes_on_the_results": {"notes": ["Every transition is moved up by 0.45 eV, which makes the least direct gap 2.52 eV, as in HSE06. That is also its band gap, to within 0.02 eV.", "The transition across r²SCAN+rVV10's least direct gap, at Γ, is weak: its Kane energy 2|p|²/m is 0.01 eV, as a mean over polarisations. That is summed over the 3 transitions within about 0.03 eV of the lowest. The first transition at that point whose mean Kane energy is 1 eV or more lies 0.77 eV higher.", "Direct absorption that is under 1 per μm, but can still matter in a thick piece, begins at the least direct gap of 2.52 eV.", "The polarisations' onsets lie close together: their spread, from where one reaches 1 per μm to where all do, is 0.02 eV.", "Up to 10 eV, the mean ε₂, smoothed by 0.1 eV, has peaks of 10 at 3.8 eV and 10 at 6.3 eV.", "The mean index rises by 0.1751 from 656 to 486 nm, for an Abbe number of 9.1, which doesn't count, since the crystal absorbs at or near those wavelengths.", "Sunlight (AM1.5G) offers 6.1 mA/cm² above the band gap of 2.51 eV, of which a film 500 nm thick on a mirror, with no reflection at its front, absorbs 1.2. With only the radiative loss of a perfect absorber with that gap, a film's efficiency would be 2.3%."]}, "run_times": {"this_property": ["Our DFT code, HSE06 single point with band energies (8 atoms, 48 k-points, bands at 5 k-points): 1.8 min on 16 vCPUs (Intel Xeon).", "Our DFT code, r²SCAN+rVV10 single point with independent-particle optics (8 atoms, 80 k-points, 101 bands, k·p interpolation between the k-points): 44 s on 4 vCPUs (Intel Xeon).", "Our DFT code, r²SCAN+rVV10 single point with independent-particle optics (8 atoms, 80 k-points, 1 k-point for the optics, 25 empty bands): 23 s on 4 vCPUs (Intel Xeon).", "Together these used 33 vCPU-minutes."]}}